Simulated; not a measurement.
{"property": "binding energies and charge levels of a defect pair", "host": "zinc-blende ZnS", "formula": "ZnS", "space_group": "F-43m", "defect": "Na on a site of Zn next to Na on a site of Zn", "symbol": "Na_Zn–Na_Zn", "method": "The defects' values and the gaps are calculated by DFT, and not measured. The main ones are the hybrid HSE06's, with r²SCAN's beside them where those were obtained. The program is the DFT code (and for some runs version 0.2.0), a plane-wave PAW code, at 420 eV, with one mean-value k-point in each supercell. In every functional the cell is held at r²SCAN's lattice, and the host's sites and the distances between them are r²SCAN's. At each charge r²SCAN relaxed many starts in the small cell (sites, bonds made or broken, spins and random moves), and the best of those in the main cell. HSE06 then relaxed the best few at the charges that might be stable, with further starts where a carrier might settle on one atom. Charged cells have Kumagai and Oba's correction (Phys. Rev. B 89, 195205), by our own code, with the static permittivity. Band edges are the perfect crystal's in the same functional, a hybrid's from a coarse mesh plus r²SCAN's change to a fine one, and they aren't shifted to the measured gap. As a check of the size, r²SCAN's lowest structures were relaxed again in the large cell. There is no spin–orbit coupling, dispersion term or vibrational energy. Each run's spin is collinear and fixed. Open shells with no net spin were tried only on dangling bonds in a covalent crystal, or where some moments had turned over by themselves. Holes on separate anions were mostly tried only with parallel spins, so their net spin is undecided.", "known_error": "Against 60 measured levels of pairs, most of them in Si and none a deep one in an oxide, this method's HSE06 missed by 0.09 eV on average and by at most 0.42, so close levels or spins may be in the wrong order, and 14 of the 60 came out metastable or at or beyond a band's edge. Against 18 measured binding energies HSE06 missed by 0.21 eV on average and by at most 0.74, nearly always binding too strongly. Other functionals' values weren't checked against measurements. Levels in wide-gap oxides and nitrides are probably less sure, since they move with the share of exact exchange. The large cell moved about 95% of r²SCAN's levels and bindings by 0.09 eV or less, though it tends to move a layered host's further. Searching 61 defects again, with three times the random moves, found a lower state in HSE06 for 5 of them, by 0.2 to 0.5 eV, and at 7 of 183 stable charges.", "definitions": "The two parts are nearest neighbours of their kinds of site, and an interstitial lies beside its partner or on an atom beside it. A binding energy is the separate parts' energy less the pair's, so it's positive where they attract. At a fixed charge the parts share it in the cheapest way that their counted states allow, which may leave a hole (h⁺) or an electron (e⁻) to the crystal. At a given Fermi level each has its own stable charge, and electrons come and go at that level. A neutral defect is the lowest of its neutral state and its charged ones with their carriers given to the crystal, at the band's edge or self-trapped. Each charge has the lowest sites, shape and spin that were found for it, so a level may join states on unlike sites. Levels are thermodynamic. Stable charges, structures and unlabelled values are HSE06's. A level at or just beyond an edge is of a localised state, and may lie inside the real gap, above all where HSE06's is too narrow. Another functional's values are for the same charges, from its own valence band, and may lie outside its own gap. They're left out where no such state was obtained in it, or its lowest isn't counted. A state isn't counted if a carrier has over 30% of its weight spread on the far half of the atoms, so shallow, hydrogen-like levels are missing, and such a donor or acceptor shows as charged across the gap. Nor is one in which the host breaks down at an extreme charge, by joining its anions with more holes than the parts bring or by further atoms leaving their sites, though most that have a milder charge's shape do count, as do most pairs with v_O at +2. Such states weren't searched in full. A state's energy is its cell's less the perfect cell's, with its electrons exchanged at the valence band's top and no reservoir for its atoms. Its nearest atoms are in Å from its middle. An atom's moment is the spin in its share of the cell, which can be a neighbour's dangling bond's. A small v is a vacancy.", "notes_with_values_in_HSE06_unless_they_name_another_method": ["Some of these results are doubtful; see the notes after them."], "band_gap_eV": {"HSE06": 3.37, "r2SCAN": 2.7}, "binding_energies": {"at_fixed_charge": [{"reaction": "Na_Zn(-1) + Na_Zn(-1) + 2 h⁺ → Na_Zn–Na_Zn(0)", "binding_eV": {"HSE06": 1.58}}, {"reaction": "Na_Zn(-1) + Na_Zn(-1) → Na_Zn–Na_Zn(-2)", "binding_eV": {"HSE06": -0.5, "r2SCAN": -0.49, "r2SCAN_in_the_large_cell": -0.49}}], "by_fermi_level_in_HSE06": [{"fermi_level": "the valence band's top", "reaction": "Na_Zn(-1) + Na_Zn(-1) → Na_Zn–Na_Zn(0) + 2 e⁻", "binding_eV": {"HSE06": 1.58}}, {"fermi_level": "mid-gap", "reaction": "Na_Zn(-1) + Na_Zn(-1) → Na_Zn–Na_Zn(-2)", "binding_eV": {"HSE06": -0.5}}, {"fermi_level": "the conduction band's bottom", "reaction": "Na_Zn(-1) + Na_Zn(-1) → Na_Zn–Na_Zn(-2)", "binding_eV": {"HSE06": -0.5}}], "between_neutral_defects_in_HSE06": {"binding_eV": {"HSE06": 1.58}, "with_their_carriers_in_the_crystal": ["Na_Zn(-1)"]}, "further_apart_in_r2SCAN": {"charge": -2, "about": "Some pairings beyond nearest neighbours, on the nearest pair's kinds of site, each relaxed once at its spin, with no search. A negative energy means that it's bound more strongly.", "pairings": [{"sites_apart_Å": 5.39, "energy_above_the_nearest_pair_eV": {"r2SCAN": -0.22}}]}}, "stable_charges_in_HSE06": [0, -2], "charge_transition_levels": [{"transition": "(0/-2)", "above_valence_band_eV": {"HSE06": 1.04, "r2SCAN": 0.5, "r2SCAN_in_the_large_cell": 0.48}, "below_conduction_band_in_HSE06_eV": 2.33}], "levels_of_metastable_charges_between": [{"transition": "(0/-1)", "above_valence_band_eV": {"HSE06": 1.27, "r2SCAN": 0.45}, "below_conduction_band_in_HSE06_eV": 2.11}, {"transition": "(-1/-2)", "above_valence_band_eV": {"HSE06": 0.82, "r2SCAN": 0.55}, "below_conduction_band_in_HSE06_eV": 2.56}], "parts_alone": {"Na_Zn": {"stable_charges_in_HSE06": [-1], "charge_transition_levels": []}}, "states": [{"method": "HSE06", "charge": 2, "stable_for_fermi_levels_eV": null, "net_spin_μB": 0, "structure": "One Na lies 0.36 Å from a 4-fold site of Zn, with 4 S at 2.56 to 2.64 Å. One Na lies 0.47 Å from a 4-fold site of Zn, with 4 S at 2.54 to 2.63 Å. Those two atoms are 3.87 Å apart. Of the host's other atoms, these have drawn together: S–S from 3.81 to 2.11 Å. Of the host's other atoms, these have drawn apart: Zn–S from 2.33 to 3.64 Å and Zn–S from 2.33 to 3.70 Å.", "energy_eV": {"HSE06": 3669.295}, "of_which_Kumagai_Oba_correction_eV": 0.314}, {"method": "HSE06", "charge": 1, "stable_for_fermi_levels_eV": null, "net_spin_μB": 1, "structure": "One Na lies 0.68 Å from a 4-fold site of Zn, with 4 S at 2.60 to 2.75 Å. One Na lies between the sites, with 6 S at 2.57 to 3.26 Å and 3 Zn at 2.91 to 3.01 Å. A 4-fold site of Zn is empty, 3.14 Å from the Na and 1.63 Å from the Na. Those two atoms are 4.64 Å apart. Of the host's other atoms, these have drawn together: S–S from 3.81 to 2.08 Å. Of the host's other atoms, these have drawn apart: Zn–S from 2.33 to 3.93 Å. Its largest moments, in μB, are 0.18 on S.", "energy_eV": {"HSE06": 3667.922}, "of_which_Kumagai_Oba_correction_eV": 0.061}, {"method": "HSE06", "charge": 0, "stable_for_fermi_levels_eV": [0.0, 1.04], "net_spin_μB": 0, "structure": "One Na lies 0.62 Å from a 4-fold site of Zn, with 4 S at 2.59 to 2.72 Å. One Na lies between the sites, with 6 S at 2.57 to 3.27 Å and 3 Zn at 2.91 to 3.01 Å. A 4-fold site of Zn is empty, 3.20 Å from the Na and 1.62 Å from the Na. Those two atoms are 4.69 Å apart. Of the host's other atoms, these have drawn together: S–S from 3.81 to 2.08 Å. Of the host's other atoms, these have drawn apart: Zn–S from 2.33 to 3.93 Å.", "energy_eV": {"HSE06": 3667.877}, "of_which_Kumagai_Oba_correction_eV": 0, "nearest_atoms": ["Na 1.84 -0.33 -1.84", "Na -1.42 0.56 1.42", "S 0.28 -1.93 -0.28", "S -1.19 -2.00 1.19", "S 1.04 1.22 1.83", "S -1.83 1.22 -1.04", "S 0.84 1.19 -3.68", "S 3.68 1.19 -0.84", "S 3.55 -1.57 -3.55", "Zn -0.23 2.60 3.12", "Zn -3.12 2.60 0.23", "Zn -3.53 0.13 3.53", "S -1.71 1.14 4.43", "S -4.43 1.14 1.71", "S -1.76 3.79 1.76"], "next_state_found": {"method": "HSE06", "higher_by_eV": {"HSE06": 0.06}, "net_spin_μB": 0, "structure": "One Na lies between the sites, with 5 S at 2.63 to 3.04 Å and 2 Zn at 3.03 Å. One Na lies between the sites, with 6 S at 2.59 to 3.29 Å and 3 Zn at 2.91 to 2.99 Å. A 4-fold site of Zn is empty, 1.72 Å from the Na and 5.30 Å from the Na. A 4-fold site of Zn is empty, 2.27 Å from the Na and 1.63 Å from the Na. The two empty sites are 3.81 Å apart. Those two atoms are 3.64 Å apart. Of the host's other atoms, these have drawn together: S–S from 3.81 to 2.09 Å. Of the host's other atoms, these have drawn apart: Zn–S from 2.33 to 3.95 Å."}}, {"method": "HSE06", "charge": -1, "stable_for_fermi_levels_eV": null, "net_spin_μB": 1, "structure": "One Na lies on a 4-fold site of Zn, with 4 S at 2.53 to 2.62 Å. One Na lies on a 4-fold site of Zn, with 4 S at 2.53 to 2.62 Å. Those two atoms are 3.62 Å apart. Its largest moments, in μB, are 0.64 on S.", "energy_eV": {"HSE06": 3669.144}, "of_which_Kumagai_Oba_correction_eV": 0.176}, {"method": "HSE06", "charge": -2, "stable_for_fermi_levels_eV": [1.04, 3.37], "net_spin_μB": 0, "structure": "One Na lies on a 4-fold site of Zn, with 4 S at 2.52 to 2.57 Å. One Na lies on a 4-fold site of Zn, with 4 S at 2.51 to 2.56 Å. Those two atoms are 3.82 Å apart.", "energy_eV": {"HSE06": 3669.962}, "of_which_Kumagai_Oba_correction_eV": 0.641, "nearest_atoms": ["Na -1.35 0.00 1.35", "Na 1.35 0.00 -1.35", "S 0.00 -1.64 0.00", "S 2.82 1.46 0.14", "S -2.83 1.46 -0.14", "S -0.14 1.46 -2.82", "S 0.14 1.46 2.83", "S 2.81 -1.51 -2.81", "S -2.82 -1.51 2.82"]}], "search": {"charges_tried": [-4, -3, -2, -1, 0, 1, 2, 3, 4], "r2SCAN_relaxations_in_the_small_cell": 482, "r2SCAN_relaxations_in_the_main_cell": 50, "HSE06_relaxations": 19}, "host_crystal": {"lattice": "relaxed in r²SCAN", "primitive_cell_Å": ["2.6945 -2.6945 0.0000", "-2.6945 0.0000 -2.6945", "2.6945 2.6945 0.0000"], "atoms_Å": ["Zn 0.0000 0.0000 0.0000", "S 1.3472 -1.3472 -1.3472"], "static_permittivity_in_r2SCAN_xx_yy_zz": [8.5, 8.5, 8.5], "supercells": {"small": {"atoms": 64, "nearest_image_Å": 10.8}, "main": {"atoms": 216, "nearest_image_Å": 16.2, "matrix": [[-3, 0, 3], [-3, 0, -3], [-3, -6, -3]], "k_point": [0.23, -0.23, -0.25]}, "large": {"atoms": 512, "nearest_image_Å": 21.6}}}, "notes_on_the_results": {"notes_with_values_in_HSE06_unless_they_name_another_method": ["Na_Zn(0) has a state whose carrier is too diffuse for this cell (35% of it is on the far half of the atoms), which isn't counted. As the cell gives it, it would be stable by up to 0.18 eV, so a level near that band may be missing."]}, "run_times": ["search of many r²SCAN relaxations, four at a time, in the small cell, 11 runs (64 atoms): 714 to 2,615 s each on 16 vCPUs (AMD EPYC, Intel Xeon).", "r²SCAN relaxation, in the main cell, 52 runs: 4 to 18 s each on one H100.", "HSE06 band edges, in the primitive cell (2 atoms): 10 s on 32 vCPUs (AMD EPYC).", "r²SCAN band edges, in the primitive cell, 2 runs (2 atoms): 5 to 21 s each on 32 vCPUs (AMD EPYC).", "HSE06 relaxation, in the main cell, 20 runs: 10 to 57 s each on one H100.", "r²SCAN relaxation, in the large cell, 4 runs: 10 to 30 s each on one H100."]}